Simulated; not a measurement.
{"formula": "BaMg4Si3", "space_group": "P4/mmm", "property": "surface energy and work function", "of": {"face": "(1 0 0)", "terminations": ["BaMg2Si, with Mg2Si2 at 2.30 Å beneath it as cut", "Mg2Si2, with BaMg2Si at 2.30 Å beneath it as cut"]}, "method": {"name": "r²SCAN on a slab", "program": "dft", "known_error": "In our r²SCAN tests, work functions were 0.2 eV too low on average and up to 0.7 (37 faces of 16 crystals), and five elements' mean surface energies within 21% of measurement; compounds' are untested."}, "notes": ["The surface stress is rough: in our test on one face of a metal, it went from 0.8 to 1.9 N/m with the mesh and the thickness.", "The cut breaks 10.1 Ba–Si (3.48 Å), 10.1 Mg–Mg (3.26 Å), 10.1 Mg–Si (2.75 to 2.79 Å) and 5.0 Ba–Mg (3.57 Å) bonds per nm², for the two new faces together.", "The slab's two sides differ, so its energy and stress are their means, and any pair of numbers is in the order of the terminations.", "The slab is bare and stoichiometric. A learned potential (PET-OMat) chose its cut and starting positions, from which r²SCAN relaxed it, with its middle held. A reconstruction may have been missed, and no other thickness was tried."], "structure": {"cell": {"a": 4.608, "c": 8.595}, "sites": [["Ba", "1a", 0, 0, 0], ["Mg", "4i", 0, 0.5, 0.3175], ["Si", "1b", 0, 0, 0.5], ["Si", "2h", 0.5, 0.5, 0.1425]], "relaxed_in": "r²SCAN", "starting_structure": "a measured one from the Crystallography Open Database", "slab": {"atoms": 24, "thickness_A": 13.8, "surface_cell": {"a": 4.61, "b": 8.59, "gamma": 90.0}}}, "values": {"mean_surface_energy_J_per_m2": 1.0, "work_function_eV": [2.96, 4.11], "mean_tensile_surface_stress_averaged_over_directions_N_per_m": 0.5, "outer_atoms_move_out_from_slab_middle_A": [{"Ba": -0.04, "Mg": -0.11, "Si": -0.01}, {"Mg": 0.06, "Si": -0.07}]}, "ground_state": {"method": "r²SCAN", "program": "dft", "energy_above_hull_meV_per_atom": 0, "magnetic_order": "none"}, "run_times": {"this_property": ["The learned potential PET-OMat, first guess at the structure, which DFT may not use (8 atoms): 8 s on 4 vCPUs (Intel Xeon).", "The learned potential PET-OMat, screening and relaxations of candidate slabs, 3 runs (at most 112 atoms): from 34 s (1 face) to 3.6 min (12 faces) on 16 vCPUs (AMD EPYC), summing to 4.9 min.", "r²SCAN relaxation in a fixed cell (32 atoms, 24 k-points, cell with vacuum, 5 steps): 96 s on 4 vCPUs (Intel Xeon 6975P-C).", "r²SCAN relaxation in a fixed cell, 2 runs (cell with vacuum, 5 steps): 26 s (24 atoms, 40 k-points) and 32 s (32 atoms, 32 k-points) on 16 vCPUs (AMD EPYC).", "r²SCAN single point, 3 runs: from 23 s (8 atoms, 1,260 k-points) to 2.7 min (32 atoms, 60 k-points, cell with vacuum) on 4 vCPUs, summing to 3.6 min.", "r²SCAN single point, 3 runs: from 17 s (16 atoms, 576 k-points) to 35 s (32 atoms, 72 k-points, cell with vacuum) on 16 vCPUs (AMD EPYC), summing to 82 s.", "Together these used 2.3 vCPU-hours.", "These runs were for 3 cuts of its faces together."]}}